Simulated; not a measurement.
{"material": "amorphous SiO₂/largely crystalline HfO₂ with an oxide layer of 50% Ba and 50% Sr", "family": "dipole layers between amorphous silica and largely crystalline hafnia", "design": {"dopant": "Ba", "codopant": "Sr", "share": 50}, "added_cations_1e14_per_cm2": {"Ba": 3.63, "Sr": 3.63}, "method": "Learned potentials made this structure. NEP89 quenched the two films, and PET-MAD relaxed them, and then, with every mass set to 25 u, melted the middle of the stack at 5000 K, held it at 3200 K for 4.5 ps, cooled it to 1400 K in 9 ps and then to 100 K, and relaxed it. r²SCAN at 500 eV (PAW, Γ point, dipole correction) then relaxed it for up to 12 steps, towards 0.12 eV/Å. Atoms tagged 0 stayed where the potentials put them, and those tagged 2 moved as one body. The undoped stacks' and crystalline oxides' values were calculated beforehand in the DFT code, with the same PAW files. A threshold shift is the vacuum step of a blank, which is the same stack with a layer of HfO₂, less this stack's.", "check_against_measurements": "This method missed its check: for six elements, differences between mean shifts were 0.32 V off, where 0.25 was allowed and predicting no change gives 0.44. That supports a large change's direction, and not its size. The other quantities are unchecked. No measured shift was compared for Ba. Measured with Sr alone, in other stacks: the most negative of five caps of unknown dose (Kirsch et al., Applied Physics Letters, 2008), whose shifts were 0.25 to 0.6 V in size (Sivasubramani et al., VLSI Symposium 2007).", "limits": "There is no silicon channel, gate metal or fixed charge, and the layer was put at the interface by hand. The potentials have no explicit long-range electrostatics. PET-MAD's energies favour large dipoles more than r²SCAN's do, so it probably exaggerates differences between layers. The slab's free faces can set its gap. The melt's height is fixed by an assumed volume for each oxide, which the added thickness mostly repeats.", "note": "This is one small glass. Its step scatters from glass to glass by 0.6 to 1.2 V, depending on the layer, so only the mean of many is a prediction. A state's shares are as the DFT code divides it among the atoms, and another division would give other shares.", "zero_of_the_shifts": "The blank only adds HfO₂ to HfO₂, which should shift nothing, yet its vacuum step lies 0.26 ± 0.05 V from that of the stack with no layer, for an unknown cause. So the zero of these shifts is unsure by about that much, and those from the blank were mostly more negative than the measured ones.", "threshold_shift_of_all_cells_V": {"mean": -1.174, "standard_error": 0.09, "cells": 127, "mean_from_the_stack_with_no_layer": -0.912}, "r2SCAN": {"vacuum_step_hafnia_less_silica_eV": -1.228, "slab_gap_eV": 3.464, "highest_filled_state_shares": {"Si": 0.01, "O": 0.93, "Hf": 0.0, "Sr": 0.03, "Ba": 0.02}, "lowest_empty_state_shares": {"Si": 0.0, "O": 0.39, "Hf": 0.61, "Sr": 0.0, "Ba": 0.0}, "threshold_shift_V": 0.267, "largest_force_left_eV_per_angstrom": 0.519, "dopants": {"Ba": {"effective_coordination_number": 5.35, "oxygen_bond_angstrom": 2.701, "share_of_its_oxygens_on_Si": 0.5, "share_of_its_oxygens_on_Hf": 0.5}, "Sr": {"effective_coordination_number": 5.98, "oxygen_bond_angstrom": 2.543, "share_of_its_oxygens_on_Si": 0.32, "share_of_its_oxygens_on_Hf": 0.64}}, "Si_O_Si_bridges": 46, "oxygens_on_one_Si": 5, "O_O_bonds": 0}, "structure_from_the_learned_potentials": {"cell_angstrom": [10.5, 10.5, 29.0], "elements": "Si O Si O O Si Si O Si O O O O Si O Si O O O O Si O Si O O Si Si Si O O O O Si O O Si O O O Si O O O Si O Si O O O O O O O Si Si O O O O O O O Si Si Si O Si O O Si O O Hf Hf Hf Hf Hf O O O Hf Hf O Hf Hf O O O O O O Hf O O O O O O Hf Hf O Hf O O O O O O Hf O O O Hf O Hf O Hf Hf O O O O O Hf O Hf O O O O O Hf Hf O Hf Hf O O O O O O O O Sr Sr Ba Ba O Ba O Sr Sr O O O O O Ba O", "tags": "1111001010010000000001011110000101010010101000101011001100011111111100112221222221112211211212121111121211121212221211212212121212211221211121221111111111111111", "positions_angstrom": [[7.208, 4.794, 9.105], [4.394, 0.802, 13.074], [0.189, 6.237, 12.924], [10.305, 0.978, 12.014], [0.617, 8.298, 5.702], [5.634, 7.336, 8.382], [5.473, 4.301, 11.694], [6.863, 6.361, 8.832], [0.943, 1.76, 11.11], [8.092, 10.269, 7.778], [0.619, 5.64, 5.838], [4.936, 7.981, 9.695], [3.835, 1.949, 5.212], [0.667, 4.243, 6.668], [4.625, 6.351, 7.556], [8.202, 0.136, 6.184], [4.425, 3.103, 7.453], [7.179, 9.641, 5.372], [0.771, 4.534, 8.266], [8.822, 2.155, 8.412], [4.677, 1.736, 8.291], [6.07, 4.266, 10.136], [8.435, 2.931, 7.045], [2.465, 9.115, 9.445], [6.364, 4.754, 12.934], [2.853, 6.151, 11.502], [4.044, 1.386, 11.513], [1.352, 7.004, 6.298], [7.817, 1.752, 6.061], [5.42, 7.312, 5.21], [9.778, 3.491, 6.345], [1.12, 0.945, 9.739], [3.579, 0.453, 5.854], [7.939, 0.366, 13.083], [2.006, 3.444, 6.235], [3.702, 8.792, 10.379], [9.753, 10.49, 5.703], [1.272, 7.04, 7.931], [3.166, 7.77, 11.566], [5.799, 8.831, 5.776], [4.302, 10.114, 11.032], [2.869, 7.014, 5.749], [0.311, 3.247, 10.852], [7.788, 0.97, 8.826], [6.238, 1.427, 8.615], [0.658, 9.84, 6.2], [8.591, 4.53, 9.948], [2.009, 0.063, 5.645], [10.207, 6.534, 9.873], [0.725, 9.852, 7.808], [8.043, 0.629, 10.411], [8.134, 7.958, 10.925], [3.978, 0.544, 7.432], [3.627, 3.347, 6.057], [9.671, 7.837, 10.731], [2.373, 1.746, 11.862], [5.976, 8.555, 7.369], [4.214, 4.76, 5.458], [7.401, 4.099, 7.568], [1.792, 5.837, 12.729], [10.397, 9.167, 10.154], [4.028, 1.75, 9.8], [9.371, 3.938, 11.223], [0.963, 5.945, 9.06], [8.656, 1.116, 11.881], [4.191, 5.351, 11.697], [1.055, 9.888, 9.334], [8.486, 2.768, 11.958], [4.566, 9.791, 5.294], [4.319, 6.324, 5.954], [9.72, 5.027, 12.404], [2.197, 5.791, 10.081], [6.875, 4.33, 22.258], [9.463, 2.577, 23.357], [4.212, 9.579, 23.349], [0.152, 5.867, 19.503], [9.465, 9.576, 23.354], [8.316, 0.83, 23.782], [5.466, 6.078, 21.774], [2.744, 6.079, 21.969], [1.629, 4.33, 22.261], [5.237, 5.936, 19.716], [6.44, 9.758, 17.996], [0.485, 2.551, 19.592], [9.462, 6.076, 23.356], [5.506, 4.332, 23.733], [8.838, 6.433, 18.841], [1.412, 4.356, 20.129], [0.256, 7.832, 23.723], [5.515, 8.392, 14.118], [1.61, 2.26, 18.008], [1.629, 7.83, 22.253], [3.628, 6.655, 18.824], [8.314, 4.33, 23.785], [3.47, 0.487, 15.994], [0.255, 4.325, 23.73], [9.693, 4.025, 18.922], [1.44, 0.779, 20.202], [2.327, 7.961, 18.013], [5.279, 9.765, 19.69], [6.336, 6.061, 18.006], [6.878, 7.825, 22.254], [1.113, 6.045, 17.718], [2.742, 2.582, 21.973], [7.113, 2.59, 18.256], [6.767, 4.402, 20.103], [6.308, 7.873, 20.024], [0.217, 2.572, 21.774], [5.422, 2.568, 19.54], [7.996, 6.076, 21.963], [8.958, 9.23, 18.63], [5.463, 2.588, 21.773], [6.879, 0.83, 22.255], [2.742, 9.58, 21.961], [0.144, 9.793, 19.614], [5.505, 0.831, 23.722], [7.941, 0.718, 18.247], [3.062, 0.825, 17.864], [8.316, 7.822, 23.782], [7.91, 4.597, 16.282], [7.991, 2.581, 21.968], [3.065, 7.833, 23.78], [4.162, 0.931, 19.762], [4.212, 2.581, 23.359], [4.419, 2.378, 17.75], [1.626, 0.829, 22.255], [7.707, 7.992, 16.225], [3.065, 0.828, 23.78], [4.28, 4.191, 19.809], [0.214, 9.581, 21.769], [5.506, 7.83, 23.726], [7.502, 7.848, 18.133], [7.845, 4.543, 18.198], [3.065, 4.333, 23.79], [4.214, 6.08, 23.359], [1.561, 5.768, 15.651], [5.465, 9.575, 21.766], [1.217, 9.767, 17.947], [3.766, 9.323, 18.408], [3.462, 5.316, 15.587], [0.221, 6.075, 21.776], [6.698, 0.77, 20.115], [0.256, 0.825, 23.728], [7.988, 9.577, 21.972], [2.974, 4.29, 17.907], [6.216, 10.244, 15.383], [3.364, 2.78, 14.455], [9.916, 9.055, 15.688], [1.026, 3.92, 15.352], [9.146, 3.069, 14.845], [2.029, 7.865, 16.065], [6.11, 6.164, 14.988], [6.477, 9.142, 12.001], [1.051, 7.822, 19.849], [10.442, 7.641, 12.19], [4.786, 2.852, 11.913], [0.022, 6.525, 14.493], [9.56, 1.108, 19.364], [3.195, 9.199, 13.979], [8.408, 0.711, 16.358]]}, "structure_after_r2SCAN": {"cell_angstrom": [10.5, 10.5, 29.0], "elements": "Si O Si O O Si Si O Si O O O O Si O Si O O O O Si O Si O O Si Si Si O O O O Si O O Si O O O Si O O O Si O Si O O O O O O O Si Si O O O O O O O Si Si Si O Si O O Si O O Hf Hf Hf Hf Hf O O O Hf Hf O Hf Hf O O O O O O Hf O O O O O O Hf Hf O Hf O O O O O O Hf O O O Hf O Hf O Hf Hf O O O O O Hf O Hf O O O O O Hf Hf O Hf Hf O O O O O O O O Sr Sr Ba Ba O Ba O Sr Sr O O O O O Ba O", "tags": "1111001010010000000001011110000101010010101000101011001100011111111100112221222221112211211212121111121211121212221211212212121212211221211121221111111111111111", "positions_angstrom": [[7.205, 4.788, 9.097], [5.019, 1.09, 12.696], [0.139, 6.214, 12.872], [10.389, 0.882, 11.996], [0.617, 8.298, 5.702], [5.634, 7.336, 8.382], [5.339, 4.413, 11.587], [6.863, 6.361, 8.832], [1.034, 1.68, 11.123], [8.092, 10.269, 7.778], [0.619, 5.64, 5.838], [4.971, 8.016, 9.702], [3.835, 1.949, 5.212], [0.667, 4.243, 6.668], [4.625, 6.351, 7.556], [8.202, 0.136, 6.184], [4.425, 3.103, 7.453], [7.179, 9.641, 5.372], [0.771, 4.534, 8.266], [8.822, 2.155, 8.412], [4.677, 1.736, 8.291], [6.034, 4.25, 10.085], [8.435, 2.931, 7.045], [2.62, 9.15, 9.171], [6.244, 4.581, 12.87], [2.862, 6.253, 11.427], [4.083, 1.55, 11.416], [1.352, 7.004, 6.298], [7.817, 1.752, 6.061], [5.42, 7.312, 5.21], [9.778, 3.491, 6.345], [1.237, 0.927, 9.722], [3.579, 0.453, 5.854], [8.1, 0.182, 13.006], [2.006, 3.444, 6.235], [3.687, 8.834, 10.289], [9.753, 10.49, 5.703], [1.272, 7.04, 7.931], [2.958, 7.877, 11.404], [5.799, 8.831, 5.776], [4.165, 10.131, 11.043], [2.869, 7.014, 5.749], [0.377, 3.158, 10.848], [7.788, 0.97, 8.826], [6.238, 1.427, 8.615], [0.658, 9.84, 6.2], [8.585, 4.472, 9.944], [2.009, 0.063, 5.645], [10.25, 6.502, 9.905], [0.725, 9.852, 7.808], [8.09, 0.615, 10.39], [8.181, 8.109, 10.617], [3.978, 0.544, 7.432], [3.627, 3.347, 6.057], [9.71, 7.865, 10.659], [2.426, 1.531, 11.945], [5.976, 8.555, 7.369], [4.214, 4.76, 5.458], [7.401, 4.099, 7.568], [1.81, 5.956, 12.686], [10.674, 9.095, 10.228], [4.042, 1.766, 9.768], [9.416, 3.848, 11.175], [0.986, 5.932, 9.054], [8.748, 1.049, 11.856], [4.342, 5.739, 11.593], [1.189, 9.879, 9.288], [8.568, 2.684, 11.954], [4.566, 9.791, 5.294], [4.319, 6.324, 5.954], [9.778, 4.959, 12.32], [2.226, 5.71, 10.06], [7.161, 4.477, 21.725], [9.748, 2.724, 22.824], [4.498, 9.726, 22.817], [0.446, 6.028, 18.96], [9.75, 9.723, 22.821], [8.601, 0.977, 23.249], [5.752, 6.225, 21.241], [3.03, 6.226, 21.436], [1.914, 4.477, 21.728], [5.521, 6.1, 19.182], [6.732, 9.901, 17.483], [0.738, 2.7, 19.077], [9.747, 6.222, 22.823], [5.792, 4.48, 23.2], [9.135, 6.572, 18.315], [1.681, 4.501, 19.604], [0.541, 7.979, 23.19], [5.61, 8.554, 13.757], [1.85, 2.386, 17.501], [1.914, 7.977, 21.72], [3.916, 6.834, 18.334], [8.6, 4.477, 23.252], [3.823, 0.62, 15.606], [0.541, 4.472, 23.198], [10.01, 4.168, 18.312], [1.751, 0.93, 19.667], [2.592, 8.11, 17.489], [5.578, 9.898, 19.164], [6.627, 6.222, 17.479], [7.163, 7.972, 21.722], [1.446, 6.227, 17.222], [3.027, 2.729, 21.44], [7.409, 2.719, 17.749], [7.064, 4.549, 19.581], [6.618, 8.022, 19.505], [0.503, 2.719, 21.242], [5.717, 2.728, 19.009], [8.282, 6.223, 21.43], [9.236, 9.373, 18.169], [5.748, 2.735, 21.241], [7.164, 0.977, 21.722], [3.027, 9.727, 21.429], [0.441, 9.941, 19.089], [5.79, 0.978, 23.189], [8.242, 0.842, 17.767], [3.312, 0.957, 17.451], [8.601, 7.97, 23.249], [8.172, 4.683, 15.795], [8.276, 2.728, 21.435], [3.351, 7.98, 23.247], [4.472, 1.084, 19.244], [4.498, 2.728, 22.826], [4.667, 2.573, 17.252], [1.912, 0.976, 21.722], [7.968, 8.152, 15.72], [3.351, 0.975, 23.248], [4.586, 4.352, 19.309], [0.5, 9.728, 21.236], [5.792, 7.977, 23.193], [7.811, 7.999, 17.626], [8.128, 4.695, 17.693], [3.35, 4.48, 23.257], [4.499, 6.227, 22.826], [1.995, 5.942, 15.124], [5.75, 9.722, 21.234], [1.526, 9.935, 17.437], [4.035, 9.459, 17.947], [3.916, 5.602, 15.248], [0.506, 6.222, 21.243], [6.988, 0.909, 19.604], [0.541, 0.972, 23.196], [8.274, 9.724, 21.44], [3.184, 4.445, 17.476], [6.474, 10.393, 14.938], [4.133, 3.026, 14.412], [10.038, 9.192, 14.889], [1.649, 4.04, 15.085], [9.753, 3.163, 14.769], [2.262, 8.035, 15.526], [6.314, 6.343, 14.666], [6.488, 9.291, 11.681], [1.344, 7.973, 19.33], [10.232, 7.627, 12.227], [4.243, 3.228, 11.725], [0.03, 6.387, 14.443], [9.841, 1.245, 18.897], [3.359, 9.524, 13.67], [8.799, 0.862, 15.914]]}, "run_times": ["melt and quench of 2 cells with the learned potential PET-MAD, 64 runs (160 atoms): 2,020 to 5,320 s each on 4 vCPUs (AMD EPYC, Intel Xeon).", "r²SCAN relaxation, 127 runs (160 atoms): 115 to 1,219 s each on 16 vCPUs (AMD EPYC, Intel Xeon).", "HSE06 single point, 4 runs (160 atoms): 393 to 486 s each on 16 vCPUs (AMD EPYC)."]}